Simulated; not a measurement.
{"film": "amorphous In–Ga–Zn oxide (In:Ga:Zn = 4:1:1)", "defect": "one added F", "series": "Added F atoms in amorphous In–Ga–Zn oxide (In:Ga:Zn = 4:1:1), from site to site", "method": "Plane-wave PAW DFT in our DFT code, at the one k-point (¼, ¼, ¼) and at the film's own fixed lattice. r²SCAN found the structures, with the middle of a smooth cutoff at 330 eV in the searches and then at 540 eV. HSE06, DD-PBE0 and HISS are single points at those structures, at 510 eV. DD-PBE0 has 1/ε∞ = 0.257 of exact exchange, by the film's calculated ε∞, and HISS is a double range-separated hybrid. An even number of electrons was relaxed without spin, and then tested for a lower magnetic state in r²SCAN, but not in the hybrids. \"HSE06, relaxed\" is no single point, but has each structure converged again in HSE06. At each charge DFT relaxed starting structures about the site. Where a first round of those gave a form of the wanted sort, with an even number of electrons, a learned potential proposed more. The lowest form of that sort was taken, which needn't be the lowest in the cell. Where hops were searched, it then settled, step by step, into any lower minimum that it reaches with its charge kept, either over less than 0.2 eV or, if that minimum is no hop away, by a way no higher than its lowest hop. The film wasn't annealed about it. Only the ion F⁻ was searched, between the film's atoms or in the place of an O that it pushes out. The first starts lay within about 3.5 Å of the chosen O, and were followed wherever they relaxed to. A formation energy has the Fermi level at the same method's conduction edge, counts F from ½F₂ at rest, and has Kumagai and Oba's correction for a charge's images. The edges are from a 2×2×2 mesh through Γ. Electrons that spread over more than a quarter of the atoms are the band's, and give no value. Atoms' charges and spins, lengths and harmonic wavenumbers are r²SCAN's, the last with all but the defect's own atoms held. A free energy adds the ideal gases, those atoms' modes and an O₂'s spin states, less the chosen O's three modes for each O of the film that those atoms include or replace, and no other change in the film's vibrations or edges. To see whether the glass itself had relaxed, each of r²SCAN's forms was undone and relaxed, which can miss a gain. A form one hop away wasn't, and may include one. It's the end of a hop that was recorded, and others may end lower. In, Ga and Zn count as bonded to O, F or N within 2.65, 2.35 and 2.5 Å, and to Cl within 0.35 more. Two anions are bonded within 2.1 Å, or 2.3 with Cl. A metal's count of O leaves out an added O₂. Its bond to O is broken or made if it passes that length by 0.15 Å on both sides. Coordinates are in Å from the middle of the defect's anions, or from the O that has most of a lone hole, as are a form's distances to the chosen site and to other forms. The film's change leaves out any atom that is added or taken out, with its bonds.", "film's_making": "The film is modelled by 7 cubic, periodic and stoichiometric cells of 174 atoms, with no surface and no hydrogen of their own. A learned potential cooled each from a melt, at 10 K/ps from 1,900 to 700 K, at no pressure. 1 more of this film's cells was dropped for beginning to crystallise. r²SCAN relaxed the cells to zero pressure, though a cube keeps a shear stress of about 1 GPa, and aged them: it put a vacancy (neutral, and +2) or a proton at each O, or a hydride beside each metal atom, relaxed, undid that and relaxed again, and kept any form that was over 0.04 eV lower with no O–O or metal–metal bond. A wider search can still find lower ones. A sputtered or ALD film isn't made so, and its structure may differ.", "known_errors": "At 30 sites of ten such defects in three compositions, r²SCAN's search was repeated with up to twice the starts and other random shakes. Of their 55 forms, 51 kept their energy within 0.05 eV. The other four differed by 0.3 to 0.5 eV (20 to 35% of r²SCAN's mean gap), two each way, so a search can miss a lower form. In cells four times as large, relaxed again in r²SCAN at the lower cutoff and with no new search, 55 formation energies moved by 0.13 eV, and 39 levels by 0.12 (root mean squares; both about 9% of that gap). Those of charged added O, of two holes and of two trapped electrons moved by up to 0.5. At the same structures, 16 r²SCAN levels differed in VASP by 0.04 eV, and 47 formation energies by 0.08 (root mean squares; 3 and 6% of that gap).", "lab_check": "No energy or level of this defect in an amorphous film was compared with a measurement, so those and their trends with composition are unchecked. In crystals, the enthalpies of making ZnF₂ and GaF₃ from their metals' oxides and F₂, with O₂ given off, were compared with measured ones, at 298 K and with r²SCAN's harmonic modes. HSE06's were 2.5% off (0.05 eV for each F; a root mean square), within our bar of 0.2 eV, r²SCAN's and DD-PBE0's 3%, and HISS's 6%. HSE06's gap of amorphous InGaZnO₄ is 21% under measured ones, and DD-PBE0's and HISS's are 8 to 9% over.", "cell": {"atoms": "In48 Ga12 Zn12 O102", "side_Å": 13.05, "film's_density_g/cm³": 6.37}, "site": "cell 4, site 168, an O that was chosen at random, apart from its cell's others", "cell's_gap_eV": {"r²SCAN": 1.27, "HSE06": 2.29, "DD-PBE0": 3.04, "HISS": 3.21, "HSE06, relaxed": 2.35}, "calculated_static_permittivity_in_the_correction": 14.0, "charges": [{"charge": "−1", "starting_structures": "45", "it_is": "a fluoride ion", "its_anions": [{"atom": "F", "its_metals_(and_how_many_O_each_has)": "In at 2.14 Å (5 O), In at 2.29 Å (5 O)", "Bader_charge_e": -0.81}], "from_the_chosen_site_Å": 3.07, "film's_change": {"furthest_move": "Zn by 1.47 Å", "move_over_0.5_Å": "2 Zn, 3 In and 2 O", "bonds_broken": "5 In–O, 1 Ga–O and 3 Zn–O", "bonds_made": "2 In–O and 3 Zn–O"}, "atoms_within_3.5_Å_xyz": "F 0.00 0.00 0.00; In 0.78 -1.88 0.65; In 0.55 0.88 -2.05; Ga -1.48 2.07 0.27; O 2.25 1.28 -0.89; O -1.61 -2.17 0.52; In 0.06 0.88 2.64; O 0.19 -1.19 2.54; O -0.31 2.59 -1.14; O 0.09 2.51 1.42; O -2.66 0.89 -0.66; O -2.09 0.86 1.94; O 0.40 -1.18 -2.82; O 2.27 -1.94 -0.83; Zn 1.67 2.79 0.18; Zn 3.24 -0.21 -0.28; In -3.21 -0.55 0.72; O 2.91 -1.00 1.57", "its_own_atoms'_wavenumbers_cm⁻¹": [368, 252, 170], "formation_energy_eV": {"r²SCAN": -2.98, "HSE06": -2.93, "DD-PBE0": -3.29, "HISS": -3.71, "HSE06, relaxed": -2.98}, "of_which_the_images'_correction_in_r²SCAN_eV": 0.08, "to_add_for_a_free_energy_eV": {"against": "1 bar of F₂"}}], "notes": ["At charge −1, this is the form into which it settled while its hops were searched, 0.17 eV under the first search's lowest in r²SCAN.", "At charge −1, the film doesn't go back once the defect is undone, but in r²SCAN stays 0.28 eV over where it began."], "note_on_the_runs": "A run of rough relaxations has up to four, with the time of all and the steps of the longest.", "run_times": ["rough r²SCAN relaxations of a search, in our DFT code, 15 runs (174 to 175 atoms): 85 to 2,588 s each on 4 vCPUs (AMD EPYC, Intel Xeon).", "relaxations with a learned potential, and not DFT (175 atoms): 8 s on one shared H100.", "r²SCAN relaxation and single point, in our DFT code, 4 runs (174 to 175 atoms): 362 to 539 s each on 8 vCPUs (AMD EPYC 9755, Intel Xeon).", "single points in HSE06, DD-PBE0, HISS, with the search for lower states, in our DFT code, 2 runs (175 atoms): 44 to 52 s each on one H100.", "HSE06 relaxation and single point, in our DFT code, 2 runs (175 atoms): 24 to 30 s each on one H100.", "r²SCAN force constants by finite differences, in our DFT code, 3 runs (174 to 175 atoms): 273 to 532 s each on 8 vCPUs (AMD EPYC, AMD EPYC 9755, Intel Xeon).", "the molecule F₂ in each method, with its modes, in our DFT code (2 atoms): 210 s on 8 vCPUs (Intel Xeon).", "rough r²SCAN relaxations of a search, in our DFT code (174 atoms): 46 s on 8 vCPUs (AMD EPYC).", "r²SCAN relaxation and single point, in our DFT code (174 atoms): 15 s on one H200.", "single points in HSE06, DD-PBE0, HISS, with the search for lower states, in our DFT code (174 atoms): 40 s on one H200.", "HSE06 relaxation and single point, in our DFT code (174 atoms): 21 s on one H200.", "single points in r²SCAN, HSE06, DD-PBE0, HISS, with the search for lower states, in our DFT code (174 atoms): 136 s on one H200.", "single points in HSE06, with the search for lower states, in our DFT code (174 atoms): 38 s on one H200."]}